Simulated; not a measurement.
{"formula": "La3Pt", "space_group": "Pnma", "property": "electric field gradients and quadrupole couplings", "method": {"name": "r²SCAN", "program": "dft", "known_error": "These runs use's own PAW data, which differ from the ground state's."}, "notes": ["The gradients are for atoms at rest. Vzz is the tensor's principal value of largest size. A coupling is the size of eQVzz/h, for the isotope's tabulated quadrupole moment Q (Stone, IAEA, INDC(NDS)-0833, 2021). A site's number counts its element's sites in the structure's order.", "Spin–orbit coupling is left out, which can move the gradients at and beside Pt. In our tests it moved some heavy elements' by next to nothing, and Bi's in Bi₂Se₃ by over half.", "We haven't compared a gradient at Pt with measurement, so the known error doesn't cover it."], "caution": "Some of these results are doubtful; see the notes after them.", "structure": {"cell": {"a": 7.332, "b": 10.334, "c": 6.804}, "sites": [["La", "4c", 0.0259, 0.25, 0.1448], ["La", "8d", 0.1668, 0.0629, 0.6753], ["Pt", "4c", 0.3744, 0.25, 0.9298]], "relaxed_in": "r²SCAN", "starting_structure": "a calculated one from the Open Quantum Materials Database"}, "values": {"sites": {"La1": {"Vzz_1e21_V_per_m2": -11.7, "asymmetry": 0.6, "isotope": "139La", "quadrupole_coupling_size_MHz": 58.4, "highest_NQR_line_MHz": 12.1}, "La2": {"Vzz_1e21_V_per_m2": 5.95, "asymmetry": 0.87, "isotope": "139La", "quadrupole_coupling_size_MHz": 29.6, "highest_NQR_line_MHz": 5.84}, "Pt": {"Vzz_1e21_V_per_m2": 26.8, "asymmetry": 0.23, "Vzz_axis": "along a"}}}, "ground_state": {"method": "r²SCAN", "program": "dft", "energy_above_hull_meV_per_atom": null, "magnetic_order": null}, "notes_on_the_results": {"notes": ["By Löwdin's projections in the DFT code, Pt's d orbitals hold 8.92 electrons, and dxy + dx²−y² − (dxz + dyz)/2 − dz² is +0.02, with z along the axis of Vzz. These counts move charge from anions to cations, so they compare only between sites with like neighbours, and to about 0.03 electron. A positive imbalance makes Vzz more positive, but uneven p orbitals, which aren't counted, often outweigh it.", "The gradient at Pt is what is left of large parts that cancel.", "At La1 and La2, a coarser mesh of k-points may change the gradient by up to a quarter, or by 0.04 × 10²¹ V/m² where it is small.", "Where the asymmetry is near 1, Vzz's sign and axis say little.", "The remaining notes are on the crystal's structure and ground state.", "We don't give the energy above the hull, which is in doubt."]}, "run_times": {"this_property": ["r²SCAN single point with electric field gradients (16 atoms, 392 k-points): 5.5 min on 4 vCPUs (Intel Xeon).", "r²SCAN single point with electric field gradients on a coarser k-mesh as a check (16 atoms, 180 k-points): 2.8 min on 4 vCPUs (Intel Xeon).", "r²SCAN single point (16 atoms, 180 k-points): 49 s on 16 vCPUs (Intel Xeon).", "Together these used 46 vCPU-minutes."]}}